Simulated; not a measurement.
{"formula": "Mg3Rh4Sn", "space_group": "P4/mmm", "property": "relaxed structure and formation energy", "method": {"name": "r²SCAN", "program": "dft", "known_error": "On alloys and other crystals with few anions or none in our tests, it missed measured formation enthalpies by 0.05 eV per atom and volumes by 1.5% on average. Its competing phases and elements may have used any of our builds. Put on one zero, their energies agreed within 0.13 meV per atom in nine of ten, but about one magnetic run in fifty ended in another state."}, "notes": ["A learned potential took the relaxation's first steps, and DFT finished it. No distortion of lower symmetry was looked for, except any that an order of spins or orbitals brings, so the crystal may be unstable against one.", "The values with spin–orbit coupling rest on a further run, with no atom moved. All the others leave it out.", "The hull is built from a list of measured and predicted phases of these elements, in the same method. Most of those were relaxed by a learned potential and then loosely by DFT, which in a few left the potential's cell as it was.", "In our tests the cohesive energies of 22 transition metals missed by 0.4 eV per atom on average, and a compound carries its elements' errors in proportion.", "The states at the Fermi level are averaged over about 0.1 eV.", "A label such as Mg1 counts that element's sites, in the structure's order.", "The formation energy is relative to hcp Mg, fcc Rh and grey Sn.", "Our list of phases has no other structure of this formula, so none was compared.", "r²SCAN puts grey tin, the reference for Sn, about 0.1 eV per atom too far below white tin, the metal (against the real difference in Mehl et al., arXiv:2010.07168). So a metal's formation energy can be about 0.1 eV too high for each Sn atom, as our fit to measured intermetallics also finds, with a wide scatter. That changes its energy above the hull only where elemental Sn is a competing phase."], "values": {"formation_energy_eV_per_atom": -0.621, "energy_above_hull_meV_per_atom": 0, "cohesive_energy_eV_per_atom": 4.39, "band_gap_eV": 0.0, "states_at_fermi_level_per_eV_per_atom": 0.33, "unenhanced_sommerfeld_coefficient_mJ_per_K2_per_mol_of_atoms": 0.77, "density_g_per_cm3": 8.29, "volume_Å3_per_atom": 15.1, "magnetic_order": "none", "formation_energy_with_spin_orbit_eV_per_atom": -0.617, "band_gap_with_spin_orbit_eV": 0.0, "states_at_fermi_level_with_spin_orbit_per_eV_per_atom": 0.33, "dimensions_of_bonding": 3, "is_polar": false, "nearest_neighbours_Å": {"Mg–Rh": 2.7, "Rh–Sn": 2.7}, "neighbours": {"Mg1": "8 Rh at 2.70 Å and 6 Mg at 3.11 Å", "Mg2": "8 Rh at 2.70 Å, 2 Mg at 3.11 Å and 4 Sn at 3.11 Å", "Mg3": "8 Rh at 2.70 Å, 2 Sn at 3.11 Å and 4 Mg at 3.11 Å", "Rh": "6 Mg at 2.70 Å, 2 Sn at 2.70 Å and 6 Rh (5 at 3.11 and 1 at 3.12 Å)", "Sn": "8 Rh at 2.70 Å and 6 Mg at 3.11 Å"}, "lowest_mixture_of_other_formulas": [{"formula": "Mg5Rh6Sn", "space_group": "Cmmm", "share_of_atoms": 0.5, "formation_energy_eV_per_atom": -0.574, "structure_is_from": "Alexandria"}, {"formula": "Mg2Rh3Sn", "space_group": "P-3m1", "share_of_atoms": 0.5, "formation_energy_eV_per_atom": -0.664, "structure_is_from": "OQMD"}], "energy_above_that_mixture_meV_per_atom": -2}, "structure": {"cell": {"a": 4.405, "c": 6.226}, "sites": [["Mg", "1a", 0, 0, 0], ["Mg", "1b", 0, 0, 0.5], ["Mg", "1c", 0.5, 0.5, 0], ["Rh", "4i", 0, 0.5, 0.2503], ["Sn", "1d", 0.5, 0.5, 0.5]], "relaxed_in": "r²SCAN", "before_relaxation": {"source": "a calculated one from the Open Quantum Materials Database", "space_group": "P4/mmm", "cell": {"a": 4.443, "c": 6.27}, "sites": [["Mg", "1a", 0, 0, 0], ["Mg", "1b", 0, 0, 0.5], ["Mg", "1c", 0.5, 0.5, 0], ["Rh", "4i", 0, 0.5, 0.2489], ["Sn", "1d", 0.5, 0.5, 0.5]]}}, "notes_on_the_results": {"notes": ["The relaxed crystal is itself among the listed phases, one from OQMD.", "No lower state came from starting with parallel spins."]}, "run_times": {"relaxation_and_ground_state": ["The learned potential PET-MAD, first guess at the structure, which DFT may not use (8 atoms): 17 s on 4 vCPUs (AMD EPYC).", "r²SCAN single point, 5 runs (8 atoms): from 8 s (72 k-points, spin-polarised) to 14 s (256 k-points, spin-polarised, light settings) on 4 vCPUs (AMD EPYC), summing to 50 s.", "r²SCAN relaxation (8 atoms, 294 k-points, 6 steps): 14 s on 4 vCPUs (AMD EPYC).", "r²SCAN single point with band energies (8 atoms, 392 k-points, bands at 186 k-points): 13 s on 4 vCPUs (AMD EPYC).", "r²SCAN single point with density of states (8 atoms, 245 k-points, 1,960-point k-mesh for the density of states): 13 s on 4 vCPUs (AMD EPYC).", "r²SCAN+SOC single point with density of states (8 atoms, 245 k-points, 1,960-point k-mesh for the density of states): 22 s on 16 vCPUs (AMD EPYC).", "Together these used 13 vCPU-minutes."]}}